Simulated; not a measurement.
{"formula": "MoTe2", "space_group": "Cmce", "property": "relaxed structure and formation energy", "method": {"name": "r²SCAN+rVV10", "program": "dft", "known_error": "On layered crystals in our tests, it missed measured formation enthalpies by 0.08 eV per atom and volumes by 1.9% on average. Its competing phases and elements may have used any of our builds. Put on one zero, their energies agreed within 0.13 meV per atom in nine of ten, but about one magnetic run in fifty ended in another state."}, "notes": ["A learned potential took the relaxation's first steps, and DFT finished it. No distortion of lower symmetry was looked for, except any that an order of spins or orbitals brings, so the crystal may be unstable against one.", "The values with spin–orbit coupling rest on a further run, with no atom moved. All the others leave it out.", "The hull is built from a list of measured and predicted phases of these elements, in the same method. Most of those were relaxed by a learned potential and then loosely by DFT, which in a few left the potential's cell as it was.", "In our tests the cohesive energies of 22 transition metals missed by 0.4 eV per atom on average, and a compound carries its elements' errors in proportion.", "A label such as Te1 counts that element's sites, in the structure's order.", "The formation energy is relative to bcc Mo and trigonal Te.", "Without spin–orbit coupling, a narrow gap in r²SCAN+rVV10 of a compound of Sb, Te, Hg or Tl can be too wide as well as too narrow."], "structure": {"cell": {"a": 3.551, "b": 6.132, "c": 28.989}, "sites": [["Mo", "8f", 0, 0.001, 0.125], ["Te", "8f", 0, 0.1674, 0.3132], ["Te", "8f", 0, 0.1673, 0.4368]], "relaxed_in": "r²SCAN+rVV10", "before_relaxation": {"source": "a calculated one from the Open Quantum Materials Database", "space_group": "C222_1", "cell": {"a": 3.508, "b": 6.075, "c": 31.384}, "sites": [["Mo", "8c", 0.242, 0.0003, 0.1228], ["Te", "8c", 0.2425, 0.3326, 0.819], ["Te", "8c", 0.2417, 0.3335, 0.9354]]}}, "values": {"formation_energy_eV_per_atom": -0.295, "energy_above_hull_meV_per_atom": 12, "cohesive_energy_eV_per_atom": 3.96, "band_gap_eV": 0.99, "gap_is_direct": false, "least_direct_gap_eV": 1.12, "density_g_per_cm3": 7.39, "volume_Å3_per_atom": 26.3, "magnetic_order": "none", "formation_energy_with_spin_orbit_eV_per_atom": -0.286, "band_gap_with_spin_orbit_eV": 0.96, "least_direct_gap_with_spin_orbit_eV": 0.99, "dimensions_of_bonding": 2, "is_polar": false, "nearest_neighbours_Å": {"Mo–Te": 2.72}, "neighbours": {"Mo": "6 Te at 2.72 Å [MoTe₆ trigonal prism]", "Te1": "3 Mo at 2.72 Å", "Te2": "3 Mo at 2.72 Å"}, "shortest_distances_of_other_pairs_Å": {"Mo–Mo": 3.54}, "lowest_mixture_of_other_formulas": [{"formula": "MoTe3", "space_group": "P2_1/c", "share_of_atoms": 0.533, "formation_energy_eV_per_atom": -0.172, "structure_is_by_analogy": true}, {"formula": "Mo3Te4", "space_group": "R-3", "share_of_atoms": 0.467, "formation_energy_eV_per_atom": -0.291, "structure_is_from": "the Materials Project"}], "energy_above_that_mixture_meV_per_atom": -67}, "measured": ["Measured on MoTe2 (2H): band gap 1.0 eV (indirect).", "Measured on MoTe2 (2H): band gap 1.0 eV (bulk, approximate value).", "Measured on MoTe2 (P63/mmc): cohesive energy 4.05 eV per atom (heats of formation).", "Measured on MoTe2 (hexagonal, P63/mmc): density 7.7 g/cm³ (298 K).", "Measured on MoTe2 (hexagonal, P63/mmc): density 7.78 g/cm³ (powder, theoretical density from lattice constants).", "Measured on MoTe2 (P21/m): formation enthalpy -84 kJ/mol (powder, 298.15 K, quoted from O'Hare and Hope).", "Measured on MoTe2 (P63/mmc): smallest direct gap 1.06 eV (spectroscopic ellipsometry).", "Measured on MoTe2 (P63/mmc): smallest direct gap 1.06 eV (roughly, as the A exciton's energy, at an unstated temperature, by spectroscopic ellipsometry, on exfoliated multilayer flakes).", "Measured on Te2Mo (P63/mmc): volume 24.96 Å³/atom (diffraction)."], "notes_on_the_results": {"notes": ["The crystal's relaxation began in space group C222_1 with 12 atoms in the primitive cell, and ended within 0.03 Å of the higher symmetry of space group Cmce.", "Through its 6 Te, Mo shares edges with 6 Mo.", "The strongest bonds, judged by their lengths, form layers, and the shortest contact between those is Te–Te at 4.07 Å.", "The crystal lies 12 meV per atom above another structure of this formula, a measured one (COD 9009147) in space group P6_3/mmc. That structure has a formation energy of −0.306 eV per atom and 25.7 Å³ per atom, and is listed with 6 atoms in its primitive cell. On its own mesh of k-points, that structure's gap is 0.9 eV in r²SCAN+rVV10 (a full calculation, which looks between those k-points, may find it up to 1 eV narrower, or closed).", "No moments survive from a start with parallel spins.", "The band gap is indirect, from Γ to a point near k = (0.2, 0.6, 0). The least direct gap lies at a point near k = (0.33, 1, 0). Here k is in the reciprocal axes of the conventional cell."]}, "run_times": {"relaxation_and_ground_state": ["The learned potential PET-MAD, first guess at the structure, which DFT may not use (12 atoms): 9 s on 4 vCPUs (AMD EPYC).", "r²SCAN+rVV10 single point, 2 runs (12 atoms): 13 s (36 k-points) and 34 s (49 k-points, spin-polarised) on 4 vCPUs (AMD EPYC).", "r²SCAN+rVV10 relaxation, 2 runs (12 atoms): 12 s (128 k-points, 2 steps) and 20 s (49 k-points, 7 steps) on 16 vCPUs (AMD EPYC).", "r²SCAN+rVV10 single point with band energies, 2 runs (12 atoms, 49 k-points): 12 s (bands at 32 k-points) and 15 s (bands at 77 k-points) on 16 vCPUs (AMD EPYC).", "r²SCAN+rVV10 single point with band energies (12 atoms, 49 k-points, bands at 7 k-points): 23 s on 4 vCPUs (AMD EPYC).", "r²SCAN+rVV10+SOC single point with band energies (12 atoms, 36 k-points, bands at 12 k-points): 26 s on 16 vCPUs (AMD EPYC).", "Together these used 28 vCPU-minutes."]}}